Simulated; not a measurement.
{"formula": "ZnMn2O4", "space_group": "I4_1/a", "property": "magnetocrystalline anisotropy and orbital moments", "method": {"name": "r²SCAN with spin–orbit coupling, in the projected form, by second variation, without the spins' canting", "program": "dft", "known_error": "Our tests hardly cover such a crystal, and so don't give its error. r²SCAN has no unique form for spins that can tilt. On 60 random magnets with small cells, in the DFT code but with older PAW data and coarser k-meshes, the spin–orbit part in its multicollinear form, which we trust less, differed from the projected form's by a median of 21%, and had the other sign for 6."}, "notes": ["In the calculated order, spins are opposed in all of the Mn–Mn pairs at 2.95 Å and in none at 3.05 Å. The real crystal's pattern can be another.", "None of the insulators with first-row d³ or high-spin d⁵ ions that we set against measurement had a measured anisotropy over 0.3 meV per magnetic atom. Where the calculated one was larger, PBE and r²SCAN have differed by as much as a factor of two or three.", "The anisotropy is for 0 K, and includes the dipolar energy. We haven't tested the orbital moments against measurements.", "The remaining notes are on the crystal's structure and ground state.", "A real form can lie above another if it is made at high pressure or temperature. DFT can also misrank two forms, as r²SCAN puts rutile above anatase, and hcp Co above bcc.", "In our tests on oxides, the gap in r²SCAN with a U missed measured ones by 0.5 eV on average, and was about as often too wide as too narrow.", "r²SCAN+U can choose the wrong magnetic order, or give one to a crystal that really has none."], "caution": "Some of these results are doubtful; see the notes after them.", "values": {"anisotropy_constant_MJ_per_m3": -2.49, "anisotropy_energy_meV_per_magnetic_atom": -0.58, "easy_plane_at_right_angles_to": "c", "direction_is_clear_of_the_known_error": null, "orbital_moments_μB": {"spins along c": {"Mn": 0.001}, "spins along a": {"Mn": -0.013}}}, "structure": {"origin_choice": 2, "cell": {"a": 6.097, "c": 8.07}, "sites": [["Zn", "4a", 0, 0.25, 0.125], ["Mn", "8d", 0, 0, 0.5], ["O", "16f", 0.025, 0.0162, 0.7359]], "relaxed_in": "r²SCAN+U (U = 1.7 eV on Mn)", "starting_structure": "a calculated one from the Materials Project"}, "ground_state": {"method": "r²SCAN+U", "program": "dft", "energy_above_hull_meV_per_atom": 19, "magnetic_order": "antiferromagnetic"}, "notes_on_the_results": {"notes": ["These values may be far off, even in sign, since it is an insulator whose Mn has 4 of one spin's d orbitals, and none of the other's, over 80% full.", "Spin–orbit coupling is added to the collinear state by second variation. In r²SCAN the spin moments within atomic spheres are Mn ±3.25, O ±0.06 μB. This calculation leaves out the U, so its moments and gap differ from the ground state's. Without spin–orbit coupling, and on a rough k-mesh, the gap is about 0.9 eV.", "The spins come out lying in the plane at right angles to c. Along c they cost 0.58 meV per magnetic atom more, so K = −2.49 MJ/m³.", "In meV per magnetic atom, the energy along a less that along c is made of −0.51 from spin–orbit coupling in second variation and −0.07 from the dipolar fields between the atoms (without a sample's shape). Half the change in each element's spin–orbit energy is Zn +0.00, Mn −0.53, O +0.02. That splits what two elements cause together equally between them, and would add up to the first part if second order were exact.", "Orbital moments are means over a site's atoms, projected on orthogonalised (Löwdin) atomic orbitals, in second variation, and positive where parallel to the atom's spin.", "The dipolar part is summed over the spin density of the run without spin–orbit coupling. It leaves out each atom's field on itself, taking an atom to be all the points that lie nearest to it. With touching spheres as the atoms, it would be −0.08 meV per magnetic atom, in place of −0.07.", "In its projected form, r²SCAN sees the spin density only along the direction that is being tested, so a tilt of the spins away from that direction has no exchange field. Symmetry lets the spins cant when they lie along some of these directions. The projected form leaves out the energy of that canting, which can exceed the whole anisotropy, and reverse its sign. Second variation in the multicollinear form, which includes canting but can also give an ion a false anisotropy, above all one of spin ½, would make the whole energy along a less that along c −0.69 meV per magnetic atom, in place of −0.58.", "The finest k-mesh has 1,000 points, with a smearing of 0.05 eV. The directions are compared by their free energies at that smearing. The PAW data and the cutoff, of 594 eV, are the defaults of the DFT code.", "The remaining notes are on the crystal's structure and ground state.", "The crystal lies 19 meV per atom above another structure of this formula, a measured one (COD 9012842) in space group I4_1/amd."]}, "run_times": {"this_property": ["r²SCAN single point, 2 runs (14 atoms, spin-polarised): 12 s (4×4×4 k-mesh) and 17 s (5×5×5 k-mesh) on 4 vCPUs (Intel Xeon).", "NumPy and SciPy, dipolar sum over the spin density: 8 s on 4 vCPUs (Intel Xeon).", "r²SCAN single point with force-theorem magnetic anisotropy, continued from the converged state, 2 runs (14 atoms, 5×5×5 k-mesh, 10×10×10 k-mesh for the non-self-consistent bands, spin-polarised): 4.1 to 4.4 min each on 4 vCPUs (Intel Xeon).", "Together these used 37 vCPU-minutes."]}}